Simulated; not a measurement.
{"material": "Ru on CdTe(110)", "family": "semiconductors under one contact", "design": {"semiconductor": "CdTe", "face": "(110)", "contact": "Ru"}, "name": "Ru on CdTe(110)", "semiconductor": "CdTe", "semiconductor_face": "(110)", "contact": "Ru", "contact_structure": "hcp", "contact_space_group": "P6_3/mmc", "spin": "none, so any magnetic order is left out", "terminating_element": null, "segregated_element": null, "method": "Periodic cells of alternating semiconductor and contact, each with two interfaces and its own orientation of the contact, which takes the strain. The learned potential PET-MAD chose each cell's endings and arrangement. Our DFT code then relaxed all but the semiconductor's middle in r²SCAN (PAW, 480 eV). A barrier joins r²SCAN's Fermi level to the bulk's HSE06 band edges through the electrostatic potential in that middle, with spin–orbit coupling in the valence edge. It and the interface energy are means of the cell's two interfaces. The interface energy is against the bulk semiconductor and the strained contact, whose strain energy is the learned potential's, at the chemical potentials given, which are in the middle of any range that is left free, and against the pure element for any added atoms. That with no reservoir has each cell at the potentials that favour it least, of those that the two crystals allow. A relaxation has settled once its forces are under 0.12 eV/Å and the next step promises under 0.03 eV, or once they are under 0.35 eV/Å and two steps have gained under 0.03 eV.", "check_against_measurements": {"summary": "The calculated electron barriers were compared with 84 published values, for cleanly laid metals and a few silicides on 16 semiconductors, and their difference between two semiconductors under one contact was 0.42 eV off (root mean square), or 0.38 eV without two partly finished cases. Diamond, SiC, GaN and ZnO were then set aside, as their barriers had been 0.6 to 1.2 eV off in separate checks of changing the contact, and on the other eleven it was 0.30 eV off, against 0.58 eV for predicting none, with barriers that were 0.16 eV too low on average, and nearly 0.4 eV on ZnS, ZnTe and CdTe. The difference between two contacts on one III–V crystal was worse than predicting none, and so was that between two nitrides or other such compounds on Si or Ge. On Ge, counting a later comparison, six of the seven contacts that were calculated under 0.35 eV measure 0.49 to 0.60. The ordered alloys, InAs, GaSb, AlSb, AlP, BP, BAs, BeTe, CdSe, the polar faces of CdS, compound contacts on any of these but Si and Ge, hole barriers, interface energies and the effect of changing the face are unchecked.", "properties": {"electron barrier": {"bar": "missed, with an error in a change of 0.42 eV, against a bar of 0.40 and 1.50 for predicting no change, once two partly finished cases are counted", "least_change_taken_as_resolved": "0.45 eV"}}, "failed": {"a barrier's change between two contacts on one III–V crystal": "an error in a change of 0.22 eV, against a bar of 0.40 and 0.17 for predicting no change", "a barrier's change between two nitrides or other such compounds on Si or Ge": "an error in a change of 0.36 eV, against a bar of 0.40 and 0.26 for predicting no change"}}, "notes": ["every interface is clean and at 0 K; the search lets the outer 3 to 4 Å of each crystal mix, which for a reactive metal can take up most or all of the contact, as that may be only 11 Å thick", "the search is short and can miss the lowest arrangement, and the barriers have no image lowering or band bending", "the k-mesh is shifted to leave out the zone's centre, so states at a band's very edge aren't sampled; a negative barrier means that the Fermi level lies in the band, and its size is rough", "VASP supplied the band edges' small steps from the k-mesh to the true extrema, and the spin–orbit shift"], "caution": "Some of these results are doubtful; see the notes after them.", "electron_barrier_eV": -0.03, "hole_barrier_eV": 1.27, "hse06_band_gap_eV": 1.24, "interface_energy_J_per_m2": 1.84, "interface_energy_with_no_reservoir_J_per_m2": 2.14, "values_are": "means over the cells", "cells_without_a_result": 0, "barrier_standard_error_eV": 0.12, "barrier_standard_error_is": "from the difference between a cell's two interfaces", "chemical_potentials_against_the_elements_eV": {"Cd": -0.57, "Te": -0.57, "Ru": 0.0}, "cells": [{"contact_face": "(10-11)", "contact_strains_percent": [4.1, -4.7], "area_angstrom2": 91.3, "formula": "Cd27Ru95Te33", "electron_barrier_eV": 0.04, "hole_barrier_eV": 1.2, "interface_energy_J_per_m2": 1.85, "rough_electron_barriers_at_the_semiconductors_upper_and_lower_faces_from_the_field_in_its_middle_eV": [0.25, -0.17], "depth_of_the_deepest_atom_whose_bonding_differs_from_the_bulks_angstrom": 5.1, "k_mesh": [4, 2, 1], "largest_force_eV_per_angstrom": 0.118, "relaxation_settled": true, "thickest_mixed_layer_angstrom": 0.0, "contact_atoms": 95, "contact_atoms_over_3.6_angstrom_from_the_semiconductors": 61, "structure_from_the_learned_potential": {"lattice_angstrom": [[0.0, 6.561, 0.0], [-13.917, 0.0, 0.0], [5.342, -0.699, 36.373]], "species": ["Ru", "Ru", "Ru", "Ru", "Ru", "Ru", "Ru", "Ru", "Ru", "Ru", "Ru", "Ru", "Ru", "Ru", "Ru", "Ru", "Ru", "Ru", "Ru", "Ru", "Ru", "Ru", "Ru", "Ru", "Ru", "Ru", "Te", "Te", "Te", "Te", "Te", "Cd", "Cd", "Te", "Cd", "Te", "Te", "Te", "Cd", "Cd", "Cd", "Te", "Te", "Te", "Cd", "Cd", "Cd", "Te", "Te", "Te", "Cd", "Cd", "Cd", "Te", "Te", "Te", "Cd", "Cd", "Cd", "Te", "Te", "Te", "Cd", "Cd", "Cd", "Te", "Te", "Te", "Cd", "Cd", "Cd", "Te", "Te", "Te", "Cd", "Cd", "Cd", "Cd", "Te", "Cd", "Cd", "Te", "Te", "Te", "Te", "Te", "Ru", "Ru", "Ru", "Ru", "Ru", "Ru", "Ru", "Ru", "Ru", "Ru", "Ru", "Ru", "Ru", "Ru", "Ru", "Ru", "Ru", "Ru", "Ru", "Ru", "Ru", "Ru", "Ru", "Ru", "Ru", "Ru", "Ru", "Ru", "Ru", "Ru", "Ru", "Ru", "Ru", "Ru", "Ru", "Ru", "Ru", "Ru", "Ru", "Ru", "Ru", "Ru", "Ru", "Ru", "Ru", "Ru", "Ru", "Ru", "Ru", "Ru", "Ru", "Ru", "Ru", "Ru", "Ru", "Ru", "Ru", "Ru", "Ru", "Ru", "Ru", "Ru", "Ru", "Ru", "Ru", "Ru", "Ru", "Ru", "Ru"], "cartesian_positions_angstrom": [[-1.49, 5.273, -14.134], [-7.472, 6.24, -14.069], [-3.484, 3.413, -14.088], [-11.474, 2.481, -14.036], [-9.46, 4.381, -14.063], [-5.464, 1.523, -14.073], [-13.428, 0.594, -14.068], [-1.134, 2.57, -13.841], [-13.033, 4.534, -13.767], [-7.082, 3.508, -13.758], [-5.082, 5.437, -13.746], [-11.03, -0.175, -13.707], [-3.074, 0.736, -13.771], [-9.056, 1.702, -13.685], [-3.088, 5.113, -12.135], [-11.147, 4.203, -12.023], [-13.251, 2.455, -12.042], [-5.092, 3.307, -12.037], [-1.178, 0.413, -12.089], [-9.062, 6.088, -12.024], [-7.1, 1.429, -11.969], [-10.769, 1.532, -11.679], [-8.725, 3.49, -11.737], [-4.627, 0.612, -11.744], [-2.634, 2.462, -11.726], [-12.699, 6.265, -11.726], [-6.676, 5.222, -11.096], [-0.783, 4.475, -10.975], [-8.782, 1.563, -9.931], [-5.517, 2.075, -9.77], [-11.979, 2.772, -9.722], [-10.692, 5.683, -9.712], [-3.799, 5.708, -9.52], [-2.105, 1.531, -9.176], [-13.507, 0.192, -9.128], [-0.011, 4.979, -6.918], [-9.291, 5.059, -7.157], [-4.609, 4.894, -6.965], [-11.56, 3.493, -6.682], [-6.994, 3.37, -6.909], [-2.285, 3.254, -6.928], [-11.598, 1.64, -4.639], [-6.959, 1.64, -4.639], [-2.32, 1.64, -4.639], [-9.278, 0.0, -4.639], [-4.639, 0.0, -4.639], [0.0, 0.0, -4.639], [-9.278, 4.92, -2.32], [-4.639, 4.92, -2.32], [0.0, 4.92, -2.32], [-6.959, 3.28, -2.32], [-2.32, 3.28, -2.32], [-11.598, 3.28, -2.32], [-6.959, 1.64, 0.0], [-2.32, 1.64, 0.0], [-11.598, 1.64, 0.0], [-4.639, 0.0, 0.0], [0.0, 0.0, 0.0], [-9.278, 0.0, 0.0], [-4.639, 4.92, 2.32], [0.0, 4.92, 2.32], [-9.278, 4.92, 2.32], [-2.32, 3.28, 2.32], [-11.598, 3.28, 2.32], [-6.959, 3.28, 2.32], [-2.32, 1.64, 4.639], [-11.598, 1.64, 4.639], [-6.959, 1.64, 4.639], [0.0, 0.0, 4.639], [-9.278, 0.0, 4.639], [-4.639, 0.0, 4.639], [-0.233, 4.984, 6.968], [-9.313, 4.999, 7.03], [-4.395, 4.956, 6.966], [-11.782, 3.73, 6.466], [-6.845, 3.676, 6.61], [-2.257, 2.905, 7.154], [-4.217, 6.221, 9.588], [-6.933, 0.484, 9.606], [-2.599, 1.95, 9.704], [-9.52, 5.754, 9.85], [-9.89, 2.447, 9.982], [-12.451, 5.662, 10.044], [-13.551, 2.388, 10.222], [-5.672, 3.481, 10.286], [-1.884, 5.026, 11.257], [-5.686, 1.301, 11.867], [-7.669, 5.984, 11.967], [-13.702, 0.386, 11.951], [-9.649, 4.077, 12.033], [-11.625, 2.224, 11.991], [-3.668, 3.165, 12.012], [-13.316, 4.288, 12.185], [-3.217, 0.5, 12.226], [-5.246, 5.238, 12.314], [-11.214, 6.154, 12.319], [-9.212, 1.45, 12.338], [-7.265, 3.394, 12.355], [-1.301, 2.398, 12.372], [-11.334, 3.972, 13.964], [-7.291, 1.172, 13.988], [-9.304, 5.855, 14.01], [-5.335, 3.046, 14.016], [-3.33, 4.918, 14.01], [-13.284, 2.14, 14.009], [-1.352, 0.3, 14.048], [-4.898, 0.404, 14.297], [-6.911, 5.08, 14.329], [-12.9, 6.011, 14.32], [-10.882, 1.327, 14.336], [-0.936, 4.173, 14.346], [-2.961, 2.28, 14.362], [-8.921, 3.183, 14.368], [-3.049, 0.164, 16.093], [-11.003, 5.783, 16.078], [-1.062, 2.027, 16.075], [-5.005, 4.859, 16.055], [-8.996, 1.101, 16.08], [-12.998, 3.915, 16.083], [-7.019, 2.975, 16.083], [-4.631, 2.199, 16.44], [-12.583, 1.252, 16.413], [-2.63, 4.061, 16.429], [-6.599, 0.317, 16.412], [-10.602, 3.134, 16.414], [-0.657, 5.945, 16.432], [-8.6, 5.005, 16.42], [-2.738, 1.949, 18.163], [-10.687, 1.006, 18.13], [-0.749, 3.828, 18.155], [-4.723, 0.079, 18.159], [-8.698, 2.888, 18.141], [-12.678, 5.701, 18.149], [-6.702, 4.761, 18.14], [-4.319, 3.975, 18.494], [-12.28, 3.03, 18.472], [-2.34, 5.846, 18.496], [-6.304, 2.101, 18.489], [-10.292, 4.91, 18.471], [-0.352, 1.166, 18.49], [-8.287, 0.224, 18.478], [-2.432, 3.736, 20.227], [-10.381, 2.799, 20.174], [-0.45, 5.616, 20.218], [-4.429, 1.858, 20.238], [-8.393, 4.674, 20.179], [-12.37, 0.922, 20.194], [-6.399, -0.021, 20.22], [-4.006, 5.771, 20.567], [-11.987, 4.819, 20.561], [-2.026, 1.09, 20.588], [-6.02, 3.878, 20.57], [-9.963, 0.149, 20.533], [-0.042, 2.949, 20.553], [-7.984, 2.011, 20.549]]}, "structure_relaxed_in_r2scan": {"lattice_angstrom": [[0.0, 6.561, 0.0], [-13.917, 0.0, 0.0], [5.345, -0.657, 36.358]], "species": ["Ru", "Ru", "Ru", "Ru", "Ru", "Ru", "Ru", "Ru", "Ru", "Ru", "Ru", "Ru", "Ru", "Ru", "Ru", "Ru", "Ru", "Ru", "Ru", "Ru", "Ru", "Ru", "Ru", "Ru", "Ru", "Ru", "Te", "Te", "Te", "Te", "Te", "Cd", "Cd", "Te", "Cd", "Te", "Te", "Te", "Cd", "Cd", "Cd", "Te", "Te", "Te", "Cd", "Cd", "Cd", "Te", "Te", "Te", "Cd", "Cd", "Cd", "Te", "Te", "Te", "Cd", "Cd", "Cd", "Te", "Te", "Te", "Cd", "Cd", "Cd", "Te", "Te", "Te", "Cd", "Cd", "Cd", "Te", "Te", "Te", "Cd", "Cd", "Cd", "Cd", "Te", "Cd", "Cd", "Te", "Te", "Te", "Te", "Te", "Ru", "Ru", "Ru", "Ru", "Ru", "Ru", "Ru", "Ru", "Ru", "Ru", "Ru", "Ru", "Ru", "Ru", "Ru", "Ru", "Ru", "Ru", "Ru", "Ru", "Ru", "Ru", "Ru", "Ru", "Ru", "Ru", "Ru", "Ru", "Ru", "Ru", "Ru", "Ru", "Ru", "Ru", "Ru", "Ru", "Ru", "Ru", "Ru", "Ru", "Ru", "Ru", "Ru", "Ru", "Ru", "Ru", "Ru", "Ru", "Ru", "Ru", "Ru", "Ru", "Ru", "Ru", "Ru", "Ru", "Ru", "Ru", "Ru", "Ru", "Ru", "Ru", "Ru", "Ru", "Ru", "Ru", "Ru", "Ru", "Ru"], "cartesian_positions_angstrom": [[-1.504, 5.257, -14.138], [-7.491, 6.26, -14.05], [-3.483, 3.397, -14.066], [-11.494, 2.48, -14.03], [-9.46, 4.375, -14.06], [-5.451, 1.514, -14.052], [-13.428, 0.595, -14.09], [-1.129, 2.559, -13.847], [-13.035, 4.537, -13.768], [-7.078, 3.493, -13.74], [-5.089, 5.411, -13.719], [-11.048, -0.18, -13.728], [-3.087, 0.71, -13.766], [-9.07, 1.716, -13.667], [-3.08, 5.113, -12.135], [-11.177, 4.198, -12.028], [-13.294, 2.512, -12.032], [-5.076, 3.282, -12.013], [-1.186, 0.41, -12.111], [-9.094, 6.11, -12.034], [-7.104, 1.48, -11.985], [-10.831, 1.542, -11.686], [-8.738, 3.54, -11.723], [-4.639, 0.622, -11.725], [-2.613, 2.444, -11.718], [-12.724, 6.276, -11.747], [-6.643, 5.246, -11.144], [-0.815, 4.496, -10.875], [-8.81, 1.526, -9.971], [-5.535, 2.082, -9.731], [-11.983, 2.798, -9.712], [-10.708, 5.669, -9.727], [-3.749, 5.674, -9.523], [-2.088, 1.502, -9.141], [-13.453, 0.218, -9.117], [0.002, 4.974, -6.896], [-9.267, 5.061, -7.136], [-4.605, 4.894, -6.949], [-11.54, 3.516, -6.683], [-6.979, 3.353, -6.953], [-2.281, 3.261, -6.944], [-11.598, 1.64, -4.639], [-6.959, 1.64, -4.639], [-2.32, 1.64, -4.639], [-9.278, 0.0, -4.639], [-4.639, 0.0, -4.639], [0.0, 0.0, -4.639], [-9.278, 4.92, -2.32], [-4.639, 4.92, -2.32], [0.0, 4.92, -2.32], [-6.959, 3.28, -2.32], [-2.32, 3.28, -2.32], [-11.598, 3.28, -2.32], [-6.959, 1.64, 0.0], [-2.32, 1.64, 0.0], [-11.598, 1.64, 0.0], [-4.639, 0.0, 0.0], [0.0, 0.0, 0.0], [-9.278, 0.0, 0.0], [-4.639, 4.92, 2.32], [0.0, 4.92, 2.32], [-9.278, 4.92, 2.32], [-2.32, 3.28, 2.32], [-11.598, 3.28, 2.32], [-6.959, 3.28, 2.32], [-2.32, 1.64, 4.639], [-11.598, 1.64, 4.639], [-6.959, 1.64, 4.639], [0.0, 0.0, 4.639], [-9.278, 0.0, 4.639], [-4.639, 0.0, 4.639], [-0.224, 4.982, 6.948], [-9.314, 5.001, 7.025], [-4.424, 4.962, 6.955], [-11.774, 3.738, 6.476], [-6.855, 3.658, 6.641], [-2.269, 2.906, 7.195], [-4.264, 6.212, 9.62], [-6.974, 0.496, 9.615], [-2.615, 1.909, 9.714], [-9.538, 5.758, 9.887], [-9.928, 2.476, 9.993], [-12.453, 5.666, 10.064], [-13.579, 2.38, 10.255], [-5.64, 3.474, 10.27], [-1.922, 4.965, 11.161], [-5.656, 1.277, 11.861], [-7.655, 5.957, 11.969], [-13.734, 0.361, 11.961], [-9.615, 4.059, 12.053], [-11.619, 2.222, 12.01], [-3.628, 3.116, 12.035], [-13.338, 4.285, 12.212], [-3.173, 0.44, 12.206], [-5.221, 5.2, 12.314], [-11.226, 6.136, 12.323], [-9.219, 1.429, 12.334], [-7.218, 3.359, 12.347], [-1.288, 2.387, 12.42], [-11.324, 3.956, 13.939], [-7.295, 1.138, 13.956], [-9.305, 5.849, 14.006], [-5.324, 3.036, 14.032], [-3.332, 4.903, 14.007], [-13.278, 2.149, 14.03], [-1.359, 0.291, 14.075], [-4.886, 0.387, 14.289], [-6.908, 5.059, 14.311], [-12.903, 5.998, 14.332], [-10.898, 1.303, 14.328], [-0.933, 4.169, 14.364], [-2.973, 2.248, 14.382], [-8.91, 3.145, 14.346], [-3.052, 0.15, 16.091], [-11.012, 5.8, 16.074], [-1.068, 2.018, 16.088], [-5.01, 4.847, 16.047], [-8.999, 1.094, 16.074], [-12.993, 3.913, 16.099], [-7.018, 2.982, 16.082], [-4.624, 2.196, 16.442], [-12.588, 1.269, 16.42], [-2.627, 4.058, 16.44], [-6.59, 0.327, 16.387], [-10.598, 3.152, 16.399], [-0.655, 5.959, 16.439], [-8.606, 5.017, 16.407], [-2.743, 1.955, 18.178], [-10.687, 1.017, 18.125], [-0.748, 3.833, 18.175], [-4.727, 0.079, 18.164], [-8.701, 2.886, 18.127], [-12.675, 5.701, 18.153], [-6.708, 4.765, 18.133], [-4.327, 3.986, 18.488], [-12.281, 3.04, 18.463], [-2.337, 5.855, 18.497], [-6.302, 2.109, 18.476], [-10.285, 4.922, 18.445], [-0.348, 1.172, 18.489], [-8.285, 0.231, 18.462], [-2.439, 3.748, 20.22], [-10.39, 2.814, 20.168], [-0.453, 5.622, 20.23], [-4.426, 1.865, 20.237], [-8.391, 4.697, 20.171], [-12.367, 0.937, 20.205], [-6.394, -0.013, 20.207], [-4.006, 5.779, 20.558], [-11.986, 4.849, 20.546], [-2.018, 1.124, 20.591], [-6.011, 3.897, 20.563], [-9.966, 0.18, 20.521], [-0.034, 2.964, 20.571], [-7.983, 2.036, 20.533]]}}, {"contact_face": "(10-11)", "contact_strains_percent": [-2.9, -4.6], "area_angstrom2": 60.9, "formula": "Cd24Ru68Te28", "electron_barrier_eV": -0.09, "hole_barrier_eV": 1.34, "interface_energy_J_per_m2": 1.84, "rough_electron_barriers_at_the_semiconductors_upper_and_lower_faces_from_the_field_in_its_middle_eV": [0.04, -0.23], "k_mesh": [4, 4, 1], "largest_force_eV_per_angstrom": 0.101, "relaxation_settled": true, "thickest_mixed_layer_angstrom": 0.0, "contact_atoms": 68, "contact_atoms_over_3.6_angstrom_from_the_semiconductors": 50, "structure_from_the_learned_potential": {"lattice_angstrom": [[4.639, 6.561, 0.0], [-4.639, 6.561, 0.0], [-1.04, -4.951, 45.704]], "species": ["Ru", "Ru", "Ru", "Ru", "Ru", "Ru", "Ru", "Ru", "Ru", "Ru", "Ru", "Ru", "Ru", "Ru", "Ru", "Ru", "Ru", "Ru", "Ru", "Te", "Te", "Cd", "Te", "Te", "Te", "Cd", "Cd", "Te", "Cd", "Cd", "Te", "Te", "Te", "Cd", "Cd", "Te", "Te", "Cd", "Cd", "Te", "Te", "Cd", "Cd", "Te", "Te", "Cd", "Cd", "Te", "Te", "Cd", "Cd", "Te", "Te", "Cd", "Cd", "Te", "Te", "Cd", "Cd", "Cd", "Te", "Te", "Cd", "Cd", "Cd", "Te", "Te", "Cd", "Te", "Te", "Te", "Ru", "Ru", "Ru", "Ru", "Ru", "Ru", "Ru", "Ru", "Ru", "Ru", "Ru", "Ru", "Ru", "Ru", "Ru", "Ru", "Ru", "Ru", "Ru", "Ru", "Ru", "Ru", "Ru", "Ru", "Ru", "Ru", "Ru", "Ru", "Ru", "Ru", "Ru", "Ru", "Ru", "Ru", "Ru", "Ru", "Ru", "Ru", "Ru", "Ru", "Ru", "Ru", "Ru", "Ru", "Ru", "Ru", "Ru", "Ru", "Ru"], "cartesian_positions_angstrom": [[-1.952, 3.049, -18.96], [2.692, 4.329, -18.914], [-1.944, 5.652, -18.914], [-1.94, 8.307, -18.907], [2.696, 6.997, -18.885], [0.546, 8.289, -18.626], [0.543, 10.927, -18.597], [0.548, 5.657, -18.568], [-4.088, 6.983, -18.546], [0.537, 3.03, -18.537], [-0.972, 6.939, -16.883], [3.641, 5.704, -16.876], [-0.967, 4.317, -16.862], [-1.002, 1.783, -16.842], [-0.694, 9.601, -16.725], [1.57, 4.376, -16.524], [1.455, 7.097, -16.496], [-3.1, 5.555, -16.478], [-3.05, 8.291, -16.464], [1.683, 9.615, -15.332], [0.04, 0.386, -14.768], [-0.006, 5.668, -14.508], [-2.048, 9.667, -14.45], [0.025, 5.045, -11.71], [0.082, 11.657, -11.679], [2.428, 3.55, -11.379], [-2.316, 3.653, -11.054], [-2.318, 8.25, -9.295], [-4.568, 6.506, -9.263], [0.008, 6.652, -9.311], [2.388, 8.168, -9.208], [0.023, 11.47, -6.948], [0.015, 4.958, -7.022], [-2.311, 9.86, -6.917], [-2.286, 3.302, -6.892], [-2.32, 8.201, -4.639], [2.32, 8.201, -4.639], [-4.639, 6.561, -4.639], [0.0, 6.561, -4.639], [0.0, 11.481, -2.32], [0.0, 4.92, -2.32], [-2.32, 9.841, -2.32], [-2.32, 3.28, -2.32], [-2.32, 8.201, 0.0], [2.32, 8.201, 0.0], [-4.639, 6.561, 0.0], [0.0, 6.561, 0.0], [0.0, 11.481, 2.32], [0.0, 4.92, 2.32], [-2.32, 9.841, 2.32], [-2.32, 3.28, 2.32], [-2.32, 8.201, 4.639], [2.32, 8.201, 4.639], [-4.639, 6.561, 4.639], [0.0, 6.561, 4.639], [0.014, 11.47, 6.959], [-0.016, 4.915, 6.958], [-2.318, 9.864, 6.912], [-2.318, 3.25, 6.962], [-0.037, 6.639, 9.19], [2.344, 8.148, 9.302], [-2.355, 8.234, 9.263], [0.036, 13.031, 9.306], [2.432, 3.617, 11.265], [2.19, 9.898, 11.479], [-0.072, 4.92, 11.485], [0.059, 11.672, 11.757], [-0.092, 5.948, 14.064], [2.514, 8.599, 14.447], [-2.117, 9.893, 14.507], [-3.541, 5.975, 15.2], [1.146, 10.001, 16.245], [1.074, 7.258, 16.247], [1.14, 1.935, 16.264], [1.071, 4.672, 16.284], [-1.222, 5.968, 16.562], [3.644, 7.23, 16.59], [-0.99, 11.265, 16.599], [-0.998, 3.331, 16.618], [-0.988, 8.598, 16.622], [2.121, 5.968, 18.291], [2.104, 8.576, 18.291], [2.107, 3.357, 18.297], [-2.532, 4.64, 18.368], [-2.531, 7.296, 18.369], [-0.043, 9.912, 18.637], [-0.048, 2.02, 18.639], [-0.043, 7.257, 18.667], [-0.045, 4.672, 18.674], [-0.032, 12.53, 18.695], [3.16, 7.284, 20.438], [3.163, 4.653, 20.437], [-1.49, 8.584, 20.421], [-1.475, 5.969, 20.454], [-1.493, 3.348, 20.423], [-3.634, 7.279, 20.816], [1.007, 11.217, 20.818], [0.999, 8.588, 20.774], [1.013, 5.967, 20.801], [1.001, 3.344, 20.771], [4.2, 5.97, 22.562], [-0.437, 9.898, 22.553], [-0.434, 7.284, 22.557], [-0.435, 4.652, 22.547], [-0.436, 2.031, 22.55], [-2.589, 5.968, 22.907], [2.048, 9.898, 22.903], [2.049, 7.284, 22.904], [2.053, 4.651, 22.892], [-2.589, 8.59, 22.904], [0.602, 11.212, 24.66], [0.612, 8.596, 24.686], [0.605, 5.965, 24.641], [0.609, 3.345, 24.64], [-4.024, 7.274, 24.68], [-1.551, 4.653, 25.006], [3.104, 8.602, 25.023], [3.093, 5.968, 25.012], [-1.547, 9.894, 25.019], [-1.539, 7.271, 25.042]]}, "structure_relaxed_in_r2scan": {"lattice_angstrom": [[4.639, 6.561, 0.0], [-4.639, 6.561, 0.0], [-0.995, -4.949, 45.705]], "species": ["Ru", "Ru", "Ru", "Ru", "Ru", "Ru", "Ru", "Ru", "Ru", "Ru", "Ru", "Ru", "Ru", "Ru", "Ru", "Ru", "Ru", "Ru", "Ru", "Te", "Te", "Cd", "Te", "Te", "Te", "Cd", "Cd", "Te", "Cd", "Cd", "Te", "Te", "Te", "Cd", "Cd", "Te", "Te", "Cd", "Cd", "Te", "Te", "Cd", "Cd", "Te", "Te", "Cd", "Cd", "Te", "Te", "Cd", "Cd", "Te", "Te", "Cd", "Cd", "Te", "Te", "Cd", "Cd", "Cd", "Te", "Te", "Cd", "Cd", "Cd", "Te", "Te", "Cd", "Te", "Te", "Te", "Ru", "Ru", "Ru", "Ru", "Ru", "Ru", "Ru", "Ru", "Ru", "Ru", "Ru", "Ru", "Ru", "Ru", "Ru", "Ru", "Ru", "Ru", "Ru", "Ru", "Ru", "Ru", "Ru", "Ru", "Ru", "Ru", "Ru", "Ru", "Ru", "Ru", "Ru", "Ru", "Ru", "Ru", "Ru", "Ru", "Ru", "Ru", "Ru", "Ru", "Ru", "Ru", "Ru", "Ru", "Ru", "Ru", "Ru", "Ru", "Ru"], "cartesian_positions_angstrom": [[-1.948, 3.056, -18.952], [2.68, 4.343, -18.927], [-1.956, 5.66, -18.934], [-1.951, 8.302, -18.914], [2.684, 6.981, -18.898], [0.54, 8.302, -18.602], [0.53, 10.929, -18.566], [0.535, 5.649, -18.568], [-4.104, 6.984, -18.533], [0.553, 3.029, -18.514], [-0.949, 6.935, -16.881], [3.66, 5.717, -16.843], [-0.977, 4.306, -16.874], [-0.998, 1.793, -16.856], [-0.667, 9.604, -16.695], [1.594, 4.382, -16.513], [1.471, 7.137, -16.459], [-3.072, 5.534, -16.447], [-3.005, 8.303, -16.476], [1.74, 9.597, -15.24], [0.042, 0.405, -14.773], [-0.02, 5.697, -14.544], [-2.08, 9.659, -14.435], [0.006, 5.037, -11.726], [0.067, 11.634, -11.66], [2.402, 3.522, -11.433], [-2.325, 3.612, -11.128], [-2.321, 8.247, -9.292], [-4.569, 6.49, -9.281], [-0.006, 6.624, -9.346], [2.381, 8.155, -9.22], [0.023, 11.475, -6.929], [0.013, 4.964, -7.007], [-2.314, 9.856, -6.951], [-2.287, 3.291, -6.935], [-2.32, 8.201, -4.639], [2.32, 8.201, -4.639], [-4.639, 6.561, -4.639], [0.0, 6.561, -4.639], [0.0, 11.481, -2.32], [0.0, 4.92, -2.32], [-2.32, 9.841, -2.32], [-2.32, 3.28, -2.32], [-2.32, 8.201, 0.0], [2.32, 8.201, 0.0], [-4.639, 6.561, 0.0], [0.0, 6.561, 0.0], [0.0, 11.481, 2.32], [0.0, 4.92, 2.32], [-2.32, 9.841, 2.32], [-2.32, 3.28, 2.32], [-2.32, 8.201, 4.639], [2.32, 8.201, 4.639], [-4.639, 6.561, 4.639], [0.0, 6.561, 4.639], [0.011, 11.474, 6.93], [-0.014, 4.926, 6.945], [-2.323, 9.856, 6.955], [-2.321, 3.251, 6.997], [-0.02, 6.644, 9.21], [2.345, 8.18, 9.318], [-2.348, 8.235, 9.274], [0.026, 13.037, 9.293], [2.413, 3.587, 11.352], [2.175, 9.9, 11.582], [-0.08, 4.931, 11.477], [0.035, 11.691, 11.711], [-0.046, 5.937, 14.055], [2.501, 8.605, 14.402], [-2.126, 9.856, 14.48], [-3.523, 5.975, 15.135], [1.112, 10.003, 16.215], [1.04, 7.266, 16.244], [1.098, 1.918, 16.247], [1.041, 4.652, 16.281], [-1.241, 5.963, 16.529], [3.643, 7.218, 16.599], [-0.996, 11.263, 16.6], [-1.04, 3.314, 16.595], [-1.025, 8.608, 16.606], [2.09, 5.963, 18.272], [2.096, 8.575, 18.29], [2.095, 3.352, 18.29], [-2.544, 4.647, 18.346], [-2.546, 7.282, 18.356], [-0.056, 9.905, 18.657], [-0.059, 2.021, 18.672], [-0.053, 7.267, 18.671], [-0.055, 4.657, 18.676], [-0.061, 12.525, 18.693], [3.15, 7.275, 20.436], [3.151, 4.65, 20.437], [-1.49, 8.582, 20.425], [-1.485, 5.965, 20.416], [-1.5, 3.345, 20.422], [-3.631, 7.282, 20.825], [1.005, 11.208, 20.817], [1.004, 8.585, 20.78], [1.008, 5.963, 20.8], [0.999, 3.342, 20.775], [4.21, 5.967, 22.543], [-0.434, 9.902, 22.551], [-0.435, 7.281, 22.552], [-0.427, 4.651, 22.545], [-0.434, 2.033, 22.549], [-2.576, 5.966, 22.918], [2.063, 9.902, 22.916], [2.063, 7.284, 22.914], [2.069, 4.656, 22.912], [-2.571, 8.59, 22.903], [0.625, 11.215, 24.679], [0.631, 8.594, 24.676], [0.624, 5.969, 24.64], [0.633, 3.34, 24.641], [-4.009, 7.279, 24.676], [-1.512, 4.648, 25.046], [3.128, 8.597, 25.033], [3.122, 5.973, 25.022], [-1.515, 9.898, 25.029], [-1.512, 7.275, 25.046]]}}], "notes_on_the_results": {"notes": ["in cells 1 and 2 the two interfaces together are rich in the semiconductor's anions, as the search could choose among a face's endings and add atoms; a real contact with fewer to draw on could have another barrier", "at electron barriers under 0.12 eV the Fermi level is inside r²SCAN's own conduction band, whose electrons may hold the barrier up", "the search could add or remove atoms at the chemical potentials given, as if from a reservoir, and the interface energy includes what that gained; had the two crystals been their only source, with pure elements left over, the same cells would give 2.14 J/m², or less if those elements reacted in turn", "the calculated gap is 0.2 to 0.4 eV narrower than the measured one"]}, "run_times": ["structure search with the learned potential PET-MAD, 4 runs (120 to 179 atoms): 481 to 1,215 s each on 16 vCPUs (AMD EPYC, Intel Xeon).", "r²SCAN relaxation in our DFT code, 2 runs (120 to 155 atoms): 184 to 245 s each on 16 vCPUs (AMD EPYC).", "r²SCAN single point in our DFT code (155 atoms): 681 s on 60 vCPUs (Intel Xeon).", "r²SCAN single point in our DFT code (120 atoms): 394 s on 16 vCPUs (Intel Xeon)."]}